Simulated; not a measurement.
{"formula": "Rh2AuIn", "space_group": "Fm-3m", "property": "plasma frequency and Fermi velocity", "method": {"name": "r²SCAN", "program": "The DFT code and BoltzTraP2 26.3.1", "known_error": "In our tests on 28 metals, its plasma frequencies missed the measured ones by 13% in the median and were mostly too high, most of all in the magnets Fe and FeSn, at 1.7 and 2.6 times the measured."}, "notes": ["BoltzTraP2 interpolated the bands from 120 irreducible k-points. The sums over the Fermi surface are at 300 K, without spin–orbit coupling. The plasma frequency is Drude's, unscreened. All electrons are taken to have one mean free path λ, which isn't calculated. Correlations that make electrons heavier are left out.", "These are the figures of the magnetic order that is given, and can change much with that order.", "The remaining notes are on the crystal's structure and ground state.", "The magnetic orders were compared without spin–orbit coupling, which is strong on Rh, and can change which is lowest."], "caution": "The crystal's structure or ground state is in some doubt; see the notes after the results.", "values": {"plasma_frequency_eV": 5.02, "rms_fermi_velocity_1e5_m_per_s": 3.8, "resistivity_times_mean_free_path_1e-16_ohm_m2": 9.28, "spin_polarisation_of_current_percent": 2}, "structure": {"cell": {"a": 6.363}, "sites": [["Rh", "8c", 0.25, 0.25, 0.25], ["Au", "4a", 0, 0, 0], ["In", "4b", 0.5, 0.5, 0.5]], "relaxed_in": "r²SCAN", "starting_structure": "a calculated one from the Alexandria database"}, "ground_state": {"method": "r²SCAN", "program": "dft", "energy_above_hull_meV_per_atom": 101, "magnetic_order": "ferromagnetic"}, "notes_on_the_results": {"notes": ["The mean plasma frequency is 3.58 eV for the majority spin and 3.51 eV for the minority spin, which add in squares. In these sums the two spins have 0.12 and 0.95 states per eV and atom, with root-mean-square velocities of 8.03 and 2.83 × 10⁵ m/s. With one relaxation time, the current's spin polarisation is 2%, in favour of the majority spin.", "The remaining notes are on the crystal's structure and ground state.", "DFT often gives a metal weak moments that the real one lacks, so this one's may not be real."]}, "run_times": {"this_property": ["r²SCAN single point with band energies, 2 runs (4 atoms, 15×15×15 k-mesh, spin-polarised): 13 s (bands at 56 k-points) and 19 s (bands at 120 k-points) on 4 vCPUs (Intel Xeon).", "r²SCAN single point with band energies (4 atoms, 15×15×15 k-mesh, bands at 320 k-points, spin-polarised): 11 s on 16 vCPUs (Intel Xeon).", "BoltzTraP2, band interpolation and Boltzmann transport, 2 runs (4 atoms, 14 bands): 19 s (56 irreducible k-points) and 23 s (120 irreducible k-points) on 4 vCPUs (AMD EPYC).", "Together these used 7.9 vCPU-minutes."]}}